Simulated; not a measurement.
{"formula": "K2CdO2", "space_group": "Pbcn", "property": "point defect", "of": {"defect": "Li on Cd's site"}, "method": {"name": "r²SCAN supercell at one k-point, searched from several starting structures in PBEsol, relaxed in VASP, given its energies by single points in our DFT code, corrected for its size, and set against HSE06's band edges", "program": "VASP 6.6.1 for the supercells' structures, with our DFT code for their energies, our DFT code for the band edges and the permittivity, and pydefect 0.10.1 for the correction", "known_error": "Twenty-four acceptors' levels were 0.26 eV from measured ones on average, and mostly too deep, and localised holes were up to 0.8 eV too deep; formation energies were 0.5 eV off for Schottky and Frenkel pairs, nearly all in halides, and a like calculation of neutral oxygen vacancies was 0.8 eV off. All those tests but the oxygen vacancies' had VASP's energies for the supercells, and not our DFT code's. The cells weren't relaxed again in our DFT code, which would usually change the energies only slightly. A capture's relaxation and emission peak are more sensitive to that."}, "notes": ["Charges from +3 to −1 were calculated, in a supercell of 80 atoms whose images lie 12.3 Å apart. There, at one mean-value k-point, away from Γ, VASP relaxed 19 defect structures with PBEsol, and then, with r²SCAN, the best at each charge that the defect held. A relaxation stops, often at its first step in the second functional, once it is predicted to gain under 4 meV more in the first or 8 meV in the second, and that gain is counted. One that runs out of steps may have up to 50 meV left. The size correction (after Kumagai and Oba) uses a static permittivity of 8.4 to 11.5 by axis.", "Each charge's spin was chosen at a k-point that splits degenerate levels, and in PBEsol unless another came close there, so a higher one may be the true one. Only the nearest neighbours are listed, so longer bonds may be left out. HSE06 often makes so wide a gap too narrow, by a few tenths of an eV or, in the widest, by over 2 eV, so levels may lie further from one edge or both than is given, and one just inside the true gap may be missed. The edges' error also passes into the formation energies of charged states, and of those with a shallow or localised carrier.", "The remaining notes are on the crystal's structure and ground state.", "The gap of an oxide of Zn, Cd, In or tetravalent Sn in r²SCAN is often half the real one."], "caution": "Some of these results are doubtful; see the notes after them.", "structure": {"cell": {"a": 9.974, "b": 6.173, "c": 6.196}, "sites": [["K", "8d", 0.1554, 0.102, 0.1087], ["Cd", "4c", 0, 0.5388, 0.25], ["O", "8d", 0.0992, 0.3003, 0.4794]], "relaxed_in": "r²SCAN", "starting_structure": "a measured one from the Crystallography Open Database"}, "values": {"host_band_gap_eV": 2.73, "stable_charges": [1, 0, -1], "transition_levels": [{"charges": "+1/0", "above_valence_band_eV": null, "below_conduction_band_eV": null}, {"charges": "0/-1", "above_valence_band_eV": 1.55, "below_conduction_band_eV": 1.17, "kind": "hole localised at the defect"}], "formation_energy_with_fermi_level_at_valence_band_top_eV": {"+1": null, "0": 0.83, "-1": 2.38}, "formation_energy_with_fermi_level_in_mid_gap_eV": null, "growth_for_these_energies": {"favours_the_defect": "most", "chemical_potentials_from_elements_at_0_K_eV": {"Li": -2.42, "Cd": -1.69}, "in_equilibrium_with": ["O₂ gas at 1000 K and 1 bar", "solid K₆CdO₄ from the Materials Project", "solid Li₂O from the Materials Project"]}, "unpaired_electrons": {"+1": 2, "0": 1, "-1": 0}, "capture_of_a_carrier": {"charge_before": 0, "captures": "electron", "zero_phonon_line_eV": 1.17, "relaxation_energy_eV": 0.87, "mean_phonon_energy_meV": 45, "huang_rhys_factor": 19.4, "classical_barrier_to_nonradiative_capture_eV": 0.03, "emission_peak_if_radiative_eV": null, "emission_width_at_300_K_eV": null}}, "ground_state": {"method": "r²SCAN", "program": "our DFT code", "energy_above_hull_meV_per_atom": 0, "magnetic_order": "none"}, "notes_on_the_results": {"notes": ["Aligned by the mean electrostatic potential, HSE06's valence-band top lies 0.67 eV below r²SCAN's, and its conduction-band bottom 0.25 eV above r²SCAN's, whose gap is 1.81 eV with the supercell's settings. Unless it is said below, a deep level stays put while those edges move, so its depth changes by that edge's shift.", "The formation energies and levels are from single points in our DFT code with r²SCAN, at the same k-point, on the structures that VASP relaxed: the perfect cell's and the defect's at charges of +2, +1, 0 and −1, and also as the trapped hole distorts it. The elements' energies are our DFT code's too, as the chemical potentials are. The structures, the spins, the orbitals that decide which states count and the relaxation that follows a capture are VASP's. So are r²SCAN's own gap and band edges above, and the energy by which the perfect crystal traps a carrier, which therefore compares only roughly with the energies here.", "At the level (0/−1) the hole is localised on a pair of O that were 3.15 Å apart. Its energy is taken from the orbital that it empties, in the distorted cell with that orbital filled, since r²SCAN would spread it out, and moves with the valence-band top from r²SCAN to HSE06.", "At a charge of −1, it has 4 O at 2.12 to 2.25 Å, where Cd had 4 O at 2.19 to 2.27 Å. At a charge of +1, with two unpaired electrons and 85% of the atoms' spin on four O, it has 4 O at 2.00 to 2.08 Å, where Cd had 4 O at 2.19 to 2.27 Å. At a charge of 0 the defect has the localised hole. It is shared by two O, which close from 3.15 to 2.70 Å and hold 47% and 35% of its orbital.", "At a charge of 0 the defect can capture an electron from the conduction-band bottom, which frees 1.17 eV. The atoms then move, by 4.8 amu^½ Å in mass-weighted distance, and give 0.87 eV to phonons, so the emission peaks at 0.31 eV. Of that relaxation, 0.31 eV is the correction for the cell's size, mostly for the ions' polarisation beyond it. The motion and its forces are only those within the cell. By the forces that set off that motion, the phonons' mean energy is 45 meV, and so the Huang–Rhys factor is 19. That makes the band 0.46 eV wide at half its height in the cold, and 0.56 eV at 300 K. The two states' parabolas cross 0.03 eV up, which is the classical barrier to capture without light. Any error in HSE06's gap passes into these energies. Stiff modes rule the phonons' mean energy, so the Huang–Rhys factor is a lower bound. By these energies so much of what the capture frees goes to phonons that it would hardly give light, so its peak and width are only for information. In our tests in GaN, this method's emission peaks were 0.15 to 0.9 eV too low.", "At a charge of +1 the second hole comes out 1.13 eV less deep than the first, but from plain r²SCAN, which tends to spread such carriers. So that charge may well lie lower, and its energy and levels aren't settled. That charge may be the lowest in mid-gap, so the energy there isn't settled. By this method a hole also traps itself in the perfect crystal, by 0.46 eV, so no more than the rest of its depth binds it to the defect.", "These numbers aren't settled, and are only for information. With the Fermi level at the valence-band top, the formation energy came out at 0.41 eV at a charge of +1. Counted from the valence-band top, the runs put the level (+1/0) at 0.42 eV. In mid-gap the formation energy came out at 0.83 eV.", "O₂ is taken as no richer than at 1000 K and 1 bar, and all else is at 0 K. With the Fermi level less than 0.34 eV below the conduction-band bottom its energy is below zero, so it would form until it had pushed the Fermi level back.", "The remaining notes are on the crystal's structure and ground state.", "Learned potentials relaxed some other structures of this formula and put them higher, and DFT didn't calculate them, so one may still be lower."]}, "run_times": {"this_property": ["Our DFT code, r²SCAN single point (20 atoms, 24 k-points): 21 s on 4 vCPUs (Intel Xeon).", "Our DFT code, HSE06 single point (20 atoms, 24 k-points): 69 s on 16 vCPUs (AMD EPYC).", "Our DFT code, r²SCAN single point with band energies (20 atoms, 75 k-points, bands at 4 k-points): 37 s on 4 vCPUs (Intel Xeon).", "Our DFT code, r²SCAN DFPT Γ-point phonons, permittivity and Born charges with their ground state (20 atoms, 36 k-points, further k-points of its own for the field's response): 97 s on 16 vCPUs (AMD EPYC).", "pydefect, finite-size charge corrections, 28 runs: 2 to 3 s each on 4 vCPUs, summing to 63 s.", "Our DFT code, r²SCAN single point, 6 runs (80 atoms, 1 k-point): from 40 s to 2.0 min (spin-polarised) on 4 vCPUs (Intel Xeon), summing to 7.7 min.", "Our DFT code, r²SCAN single point with band energies (20 atoms, 75 k-points, bands at 14 k-points): 25 s on 4 vCPUs (Intel Xeon).", "Its runs, timed or not, include those on the perfect crystal, and any on an element, but not those behind its hull of competing phases."]}}